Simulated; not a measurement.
{"formula": "Ba2RhNbO6", "space_group": "Fm-3m", "property": "band gap under pressure", "method": {"name": "r²SCAN, from cells of slightly less and more volume with the shape and atoms relaxed, at 0 K", "program": "dft", "known_error": "In our tests of r²SCAN on nine mostly stiff crystals without moments, the gap's dE/d ln V was on average 1.0 eV from the measured one and its dE/dP 7 meV per GPa, though a soft crystal's error per GPa can be many times that."}, "notes": ["The remaining notes are on the crystal's structure and ground state.", "In our tests on compounds of Rh, Ir, Pd, Pt or Au with oxygen or a halogen, the gap in r²SCAN was typically 30 to 50% narrower than HSE06's, which may itself be too wide."], "caution": "The crystal's structure or ground state is in some doubt; see the notes after the results.", "structure": {"cell": {"a": 8.098}, "sites": [["Ba", "8c", 0.25, 0.25, 0.25], ["Rh", "4a", 0, 0, 0], ["Nb", "4b", 0.5, 0.5, 0.5], ["O", "24e", 0.254, 0, 0]], "relaxed_in": "r²SCAN", "starting_structure": "a calculated one from the Alexandria database"}, "values": {"gap_slope_with_pressure_meV_per_GPa": 21.2, "gap_slope_with_log_volume_eV": -3.73, "least_direct_gap_slope_with_log_volume_eV": -3.76, "hydrostatic_bulk_modulus_GPa": 176}, "ground_state": {"method": "r²SCAN", "program": "dft", "energy_above_hull_meV_per_atom": 12, "band_gap_eV": 1.37, "magnetic_order": "none"}, "notes_on_the_results": {"notes": ["With 2% less and more volume (steps of 0.02 in ln V), and the shape and atoms relaxed, the pressure changes by +3.69 and −3.35 GPa, which is a bulk modulus of 176 GPa.", "The r²SCAN gap changes by +76 meV when squeezed and by −74 meV when stretched, so dE/d ln V is −3.73 eV and dE/dP is 21.2 meV per GPa.", "The least direct gap changes by +76 meV when squeezed and by −74 meV when stretched, so its dE/d ln V is −3.76 eV and its dE/dP is 21.3 meV per GPa.", "The remaining notes are on the crystal's structure and ground state.", "The crystal lies 12 meV per atom above another structure of this formula, one built by analogy with a form of Ba₂CrNbO₆, in space group P6_3/mmc."]}, "run_times": {"this_property": ["r²SCAN relaxation in a fixed cell, 3 runs (10 atoms, 7×7×7 k-mesh): from 9 s (1 step) to 13 s (3 steps) on 4 vCPUs (AMD EPYC), summing to 34 s.", "r²SCAN single point with band energies, 3 runs (10 atoms, 4×4×4 k-mesh, bands at 23 k-points): 10 to 11 s each on 4 vCPUs (AMD EPYC), summing to 31 s.", "Together these used 4.3 vCPU-minutes."]}}